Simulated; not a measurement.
{"formula": "Ca2RuN3", "space_group": "Cmce", "property": "band gap", "method": {"name": "HSE06, without phonons or spin–orbit coupling", "program": "dft", "known_error": "In our tests HSE06 left no gap in two magnets that are measured to have one of about 1 eV or more."}, "notes": ["The calculation keeps the crystal's symmetry, so it could miss a gap that needs orbitals or charges to order, or atoms to pair.", "Spin–orbit coupling, which is left out, can open a gap in a partly filled 4d or 5d shell.", "An atomic sphere holds only a third to three quarters of a 4d or 5d ion's spin."], "caution": "The crystal's structure or ground state is in some doubt; see the notes after the results.", "structure": {"cell": {"a": 5.521, "b": 10.727, "c": 11.76}, "sites": [["Ca", "8f", 0, 0.0456, 0.1441], ["Ca", "8f", 0, 0.1365, 0.5762], ["Ru", "8f", 0, 0.2467, 0.3432], ["N", "8e", 0.25, 0.3006, 0.25], ["N", "8f", 0, 0.0723, 0.362], ["N", "8f", 0, 0.1544, 0.9726]], "relaxed_in": "r²SCAN", "starting_structure": "a calculated one from the Materials Project"}, "values": {"band_gap_eV": 0.0, "sizes_of_the_largest_moments_within_atomic_spheres_μB": {"Ru": 0.45, "N": 0.16}}, "ground_state": {"method": "r²SCAN", "program": "dft", "energy_above_hull_meV_per_atom": 109, "band_gap_eV": 0.0, "magnetic_order": "antiferromagnetic", "kind_of_order_is_decided_in_this_method": false}, "notes_on_the_results": {"notes": ["The remaining notes are on the crystal's structure and ground state.", "The magnetic order is undecided, since the lowest states are too close to rank with confidence. DFT often gives a metal weak moments that the real one lacks, so this one's may not be real."]}, "run_times": {"this_property": ["HSE06 single point with band energies, 2 runs (48 atoms, 20 k-points, bands at 11 k-points, spin-polarised): 4.0 to 6.2 min each on 32 vCPUs (Intel Xeon).", "PBEsol+U single point, 5 runs (48 atoms, 4 k-points, spin-polarised): 21 to 30 s each on 4 vCPUs (Intel Xeon), summing to 2.1 min.", "PBEsol+U search for the lowest filling of the orbitals (48 atoms, 4 k-points, spin-polarised, light settings): 16 min on 4 vCPUs (Intel Xeon).", "Together these used 6.7 vCPU-hours."]}}